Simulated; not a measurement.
{"formula": "PbSe", "space_group": "Fm-3m", "property": "a dopant's or impurity's charge states, levels and formation energy", "of": {"defect": "S on Se's site"}, "series": ["Guests on Se's site in PbSe (Fm-3m)", "S on Se's site in different crystals"], "results": {"r²SCAN+rVV10": {"method": {"name": "r²SCAN+rVV10 supercell at one k-point, searched from several starting structures in PBEsol, corrected for its size, and set against HSE06's band edges, with the energies of the states that are stable or nearly so from a larger supercell of 128 atoms at four k-points", "program": "VASP 6.6.1 for the supercells and the alignment of the band edges, and our DFT code for the host's permittivities, gap in HSE06 and competing phases, with our own scripts for the search, the relaxations and the size correction", "known_error": "As it's run here, against 16 measured levels of s and p elements on a site (12 in Si or Ge), this method was 0.09 eV off on average, or 7% of the gap (34% at worst), where guessing mid-gap is 31% off. That passed our mark. It gave no value for 2 more. For impurities of all sorts it missed our pass mark in Ge, since it lacked over a fifth of the levels and it often mistook the change from one guest to another: 29 levels were 24% of the gap off on average, and mostly too high. The tests of the method as it's run here weren't blind: the calculation, and our rules for which values count, were refined after results on those cases had been seen, though nothing was fitted to them. Formation energies were checked only for 8 interstitial 3d metals in Si, and were 0.43 eV (16%) from measured ones on average, and mostly too low.", "formation_energies": "They are VASP's, all lowered by 0.03 eV, which is our DFT code's difference from it on single points at a charge of 0, each with its own elements. That is because VASP's PAW files here are lighter."}, "values": {"host_band_gap_in_HSE06_eV": 0.72, "stable_charges": [0], "transition_levels": [], "formation_energy_with_fermi_level_at_valence_band_top_eV": {"0": 0.03}, "formation_energy_with_fermi_level_in_mid_gap_eV": 0.03, "growth_for_these_energies": {"favours_the_defect": "most", "chemical_potentials_from_elements_at_0_K_eV": {"S": 0.0, "Se": 0.0}, "in_equilibrium_with": ["solid PbS"]}}, "bader_charges": {"method": "Bader's partition of r²SCAN+rVV10's density in our DFT code, on VASP's structures and spins, in units of e. They are usually much smaller than formal charges.", "by_the_cell's_charge": {"0": {"guest": -1.05, "atom_that_it_replaces": -0.96, "nearest_neighbours": [{"element": "Pb", "count": 6, "mean_charge": 0.96, "in_the_perfect_crystal": 0.96}]}}}, "second_code": {"method": "Our DFT code repeated the stable states in r²SCAN+rVV10 as single points on VASP's structures and spins, with its own PAW files and its own energies of the elements. It then searched each for a lower electronic state, with the spin free and the atoms held. The structures, the band edges, any change in a larger supercell and any hydrogen-like estimate are taken from the first calculation, so those aren't checked.", "formation_energy_from_the_elements_in_mid_gap": {"VASP_eV": 0.06, "dft_eV": 0.03}, "search_by_charge": {"0": "It found no state more than 0.05 eV lower."}}}, "HSE06": {"method": {"name": "HSE06 supercell at one k-point, with the atoms relaxed from where r²SCAN+rVV10 left them after a search in PBEsol, and corrected for its size, with r²SCAN+rVV10's changes of energy in a larger supercell of 128 atoms at four k-points", "program": "Our DFT code, after the semilocal runs in VASP 6.6.1, with our own scripts for the search, the relaxations and the size correction", "known_error": "As it's run here, against 18 measured levels of s and p elements on a site (13 in Si or Ge), this method was 0.08 eV off on average, or 9% of the gap (36% at worst), and mostly too high, where guessing mid-gap is 32% off. That passed our mark. For impurities of all sorts it missed our pass mark in Ge, since it lacked over a fifth of the levels and it often mistook the change from one guest to another: 30 levels were 24% of the gap off on average, and mostly too high. The tests of the method as it's run here weren't blind: the calculation, and our rules for which values count, were refined after results on those cases had been seen, though nothing was fitted to them."}, "values": {"host_band_gap_eV": 0.72, "stable_charges": [0], "transition_levels": []}}, "DD-RSH-CAM": {"method": {"name": "DD-RSH-CAM supercell at one k-point, with the atoms relaxed from where r²SCAN+rVV10 left them after a search in PBEsol, and corrected for its size, with r²SCAN+rVV10's changes of energy in a larger supercell of 128 atoms at four k-points", "program": "Our DFT code, after the semilocal runs in VASP 6.6.1, with our own scripts for the search, the relaxations and the size correction", "known_error": "As it's run here, against 16 measured levels of s and p elements on a site (13 in Si or Ge), this method was 0.10 eV off on average, or 10% of the gap (42% at worst), and mostly too high, where guessing mid-gap is 31% off. That passed our mark. It gave no value for 2 more. For impurities of all sorts it missed our pass mark in Ge, since it lacked over a fifth of the levels and it often mistook the change from one guest to another: 30 levels were 23% of the gap off on average, and mostly too high. The tests of the method as it's run here weren't blind: the calculation, and our rules for which values count, were refined after results on those cases had been seen, though nothing was fitted to them."}, "values": {"host_band_gap_eV": 0.54, "stable_charges": [0], "transition_levels": []}}}, "agreement": "The functionals r²SCAN+rVV10, HSE06 and DD-RSH-CAM agree that this defect stays neutral, with no donor or acceptor level. These results aren't independent: the hybrids start from r²SCAN+rVV10's structures and spins, or from each other's, and try no other charge, and r²SCAN+rVV10 takes HSE06's band edges.", "formation_energy_from_the_elements_in_mid_gap": {"about": "The guest comes from its element at 0 K, and any atom that it replaces returns to its own, so no compound limits their chemical potentials. The Fermi level is in the middle of HSE06's gap, and each method has its own lowest charge there. The elements have r²SCAN's structures and magnetic orders in each method, but for weak moments and moves worth under 0.05 eV, and any change that r²SCAN found in a larger supercell is added in each. Unless it's noted otherwise, the r²SCAN and rev-vdW-DF2 values are VASP's, shifted by our DFT code's difference from it on single points in r²SCAN. The HSE06 value comes from the same code and supercells as its levels, with no dispersion forces. The rev-vdW-DF2 value comes from single points in VASP on r²SCAN's structures and spins, at each charge within 0.5 eV of the lowest in r²SCAN. HSE06's and rev-vdW-DF2's formation energies haven't been checked against measurements.", "r²SCAN+rVV10": {"program": "VASP, shifted towards our DFT code", "charge": 0, "energy_eV": 0.03}, "HSE06": {"program": "our DFT code", "charge": 0, "energy_eV": 0.05, "by_charge_with_fermi_level_at_valence_band_top_eV": {"0": 0.05}}, "rev-vdW-DF2": {"program": "VASP, shifted towards our DFT code", "charge": 0, "energy_eV": -0.01}, "agreement": {"on_the_sign": "too near zero to tell", "spread_eV": 0.06}}, "explaining_quantities": {"about": "These are for the first supercell, and the charges that came out stable, except those whose energy is only an estimate. Each functional relaxes from the last one's structure, and stops once it's predicted to gain under 8 meV more (16 in r²SCAN, after its first step), so distances may be a few hundredths of an Å off its own minimum, or still the last one's. One k-point can split bonds that should be equal, by as much as 6% for a soft centre in a narrow gap, and so a splitting of that size doesn't show a real distortion. A guest's move off its site may be false too. Orbitals are Kohn–Sham ones at the supercell's one k-point, which misses the band edges, and count from that functional's own valence-band top with no correction for the cell's charge, so they aren't transition levels. The nearest atoms needn't all be bonded.", "host_band_edges_on_r²SCAN+rVV10's_structure_with_the_mean_potentials_aligned": {"r²SCAN+rVV10": {"valence_band_top_eV": 0.0, "conduction_band_bottom_eV": 0.57}, "HSE06": {"valence_band_top_eV": -0.12, "conduction_band_bottom_eV": 0.6}}, "host_static_permittivity_in_r²SCAN_principal_values": [215.4, 215.4, 215.4], "r²SCAN+rVV10": {"moments_and_shares": "within VASP's atomic spheres", "nearest_atoms_of_the_replaced_atom_Å": {"Pb": [3.07, 3.07, 3.07, 3.07, 3.07, 3.07]}, "by_charge": {"0": {"no_atom_moved_in_this_functional": true, "nearest_atoms_Å": {"Pb": [2.85, 2.86, 3.0, 3.05, 3.17, 3.18]}, "guest_off_its_site_Å": 0.09, "largest_move_of_a_host_atom_Å": 0.17, "the_cell's_moment_μB": 0, "highest_filled_orbital": {"eV": -0.39, "percent_on_the_guest": 1}, "lowest_empty_orbital": {"eV": 0.91, "percent_on_the_guest": 1}}}}, "HSE06": {"moments_and_shares": "Hirshfeld's and Voronoi's, in our DFT code", "nearest_atoms_of_the_replaced_atom_Å": {"Pb": [3.07, 3.07, 3.07, 3.07, 3.07, 3.07]}, "by_charge": {"0": {"no_atom_moved_in_this_functional": true, "nearest_atoms_Å": {"Pb": [2.85, 2.86, 3.0, 3.05, 3.17, 3.18]}, "guest_off_its_site_Å": 0.09, "largest_move_of_a_host_atom_Å": 0.17, "the_cell's_moment_μB": 0, "highest_filled_orbital": {"eV": -0.44, "percent_on_the_guest": 1}, "lowest_empty_orbital": {"eV": 1.09, "percent_on_the_guest": 2}}}}, "DD-RSH-CAM": {"moments_and_shares": "Hirshfeld's and Voronoi's, in our DFT code", "nearest_atoms_of_the_replaced_atom_Å": {"Pb": [3.07, 3.07, 3.07, 3.07, 3.07, 3.07]}, "by_charge": {"0": {"no_atom_moved_in_this_functional": true, "nearest_atoms_Å": {"Pb": [2.85, 2.86, 3.0, 3.05, 3.17, 3.18]}, "guest_off_its_site_Å": 0.09, "largest_move_of_a_host_atom_Å": 0.17, "the_cell's_moment_μB": 0, "highest_filled_orbital": {"eV": -0.46, "percent_on_the_guest": 1}, "lowest_empty_orbital": {"eV": 0.92, "percent_on_the_guest": 2}}}}}, "structure": {"host": {"relaxed_in": "r²SCAN+rVV10", "relaxed_by": "our DFT code", "cell": {"a": 6.141}, "sites": [["Pb", "4a", 0, 0, 0], ["Se", "4b", 0.5, 0.5, 0.5]], "starting_structure": "a measured one from the Crystallography Open Database"}, "defect_in_r²SCAN+rVV10": {"supercell_vectors_Å": [[9.211, 0.0, -9.211], [0.0, 9.211, -9.211], [9.211, 9.211, 0.0]], "the_16_nearest_atoms_from_the_guest_by_charge_Å": {"0": [["Pb", 2.85, -0.02, -0.12], ["Pb", -0.12, -0.02, 2.86], ["Pb", -0.13, 3.0, -0.12], ["Pb", -0.13, -3.05, -0.12], ["Pb", -0.13, -0.02, -3.17], ["Pb", -3.18, -0.02, -0.12], ["Se", 3.05, 0.0, 3.06], ["Se", 3.05, -3.07, -0.01], ["Se", 3.05, 3.07, -0.01], ["Se", -0.02, -3.07, 3.05], ["Se", -0.02, 3.07, 3.05], ["Se", 3.05, 0.0, -3.08], ["Se", -3.08, 0.0, 3.06], ["Se", -0.02, 3.07, -3.08], ["Se", -0.02, -3.07, -3.08], ["Se", -3.08, -3.07, -0.01]]}}}, "notes": {"on all the methods": ["Charges from +2 to −2 were calculated, in a supercell of 54 atoms whose images lie 13.0 Å apart. There, at one mean-value k-point, away from Γ, VASP relaxed 28 defect structures with PBEsol, and then, with r²SCAN+rVV10, the best at each charge that the defect held. A relaxation stops, often at its first step in the second functional, once it is predicted to gain under 4 meV more in the first or 8 meV in the second (16 after its first step), and that gain is counted. One that runs out of steps may have up to 50 meV left. The size correction (after Kumagai and Oba) uses a static permittivity of over 200. Of the structures in PBEsol, 12 began from random distortions, at a charge of 0. Where PBEsol left other forms near the best there, the lowest few were relaxed in r²SCAN+rVV10 too. That stage found no clearly lower state that is counted. Since the first supercell's size can decide between close structures, one more of them, at a charge of 0, was relaxed in r²SCAN+rVV10 in a larger one too. No clearly lower state came of that.", "At a charge of 0, it has 6 Pb at 2.85 to 3.18 Å, where Se had 6 Pb at 3.07 Å.", "An electron that might trap itself beside it wasn't sought.", "Only the nearest neighbours are listed, so longer bonds may be left out.", "Every value leaves out spin–orbit coupling, which in r²SCAN+rVV10 narrows the host's gap by 0.54 eV (95%).", "The host was relaxed with its symmetry kept. On a coarser k-mesh that both codes took, VASP's gap with the supercell's PAW files differs from our DFT code's in HSE06 by +0.020 eV (+2.7%), and in DD-RSH-CAM by +0.061 eV (+11.4%). The conduction-band bottom is set by our DFT code's gap, so depths below it from VASP's cells would change by as much against VASP's own.", "DD-RSH-CAM's share of exact exchange comes from the electronic permittivity in r²SCAN, and wasn't made self-consistent. Fitted to the screening in the random-phase approximation on r²SCAN's bands, its inverse range is 1.19 Å⁻¹.", "Spin–orbit coupling closes the host's gap in r²SCAN, or nearly does, and may invert its bands, so that gap's change may understate how far the edges move.", "The search can still miss a lower structure. In 91 settled defects of a random sample, twelve further random starting structures at each charge that they held lowered the least energy at some Fermi level by over 0.1 eV in 11, in r²SCAN's first supercell. The median of those falls was 0.4 eV (17% of the gap), and the largest 1.9 eV. Counting unstable charges too, 27 of 424 states fell by over 0.1 eV. This record's values include no such further random structures.", "To scale any error here, 0.1 eV is 14% of this crystal's gap in HSE06. The tests and other runs of ours that the methods' notes cite mostly used earlier builds of the programs."], "on r²SCAN+rVV10": ["Aligned by the mean electrostatic potential, HSE06's valence-band top lies 0.12 eV below r²SCAN+rVV10's, and its conduction-band bottom 0.03 eV above r²SCAN+rVV10's, whose gap is 0.57 eV with the supercell's settings. Unless it is said below, a deep level stays put while those edges move, so its depth changes by that edge's shift.", "With r²SCAN+rVV10, VASP also relaxed the states that are stable or nearly so in a larger supercell, of 128 atoms whose images lie 17.4 Å apart, and corrected them likewise. That changed their energies by +0.04 eV at 0. In that cell they and the perfect crystal were last relaxed with four k-points in place of one, which by itself changed their energies by up to 0.01 eV. The results include those changes, while the structures are the first cell's. Any other charge takes the change of the nearest one that was repeated. Counting from the valence-band top, the first cell alone gave no level in the gap.", "The defect is neutral at every Fermi level, with no level in the gap.", "With the Fermi level at the valence-band top, the formation energy is 1.83 eV at a charge of +2. By these runs that charge is never stable, and in a larger cell the defect may not keep it.", "The chemical potentials rest on energies at 0 K in r²SCAN+rVV10, by our DFT code, of the elements, the host and any competing phases, each relaxed within its symmetry and searched for lower magnetic states in small cells. Those phases were picked from lists of known and predicted crystals by earlier calculations and learned potentials' estimates, so one may have been missed. Unmeasured cells that seem to be only the host with a little of the guest weren't counted.", "The formation energy depends only on the difference between the two chemical potentials, and other pairs may give the same."], "on HSE06": ["Our DFT code then relaxed the perfect cell and two of the defect's structures in HSE06, on the same lattice but without dispersion forces. The perfect cell's atoms hardly moved. The valence-band top is the perfect cell's highest level, moved by HSE06's step from its k-point to the true top, and the gap of 0.7 eV is HSE06's by our DFT code.", "At each structure's end our DFT code searched for a lower electronic state, with the net spin free. The atoms were held in that search, so it can miss a state that is lower only once they have moved. For the states that count it found none more than 0.03 eV lower.", "With r²SCAN+rVV10, VASP also relaxed the states that are stable or nearly so in a larger supercell, of 128 atoms whose images lie 17.4 Å apart, and corrected them likewise. That changed their energies by +0.04 eV at 0. In that cell they and the perfect crystal were last relaxed with four k-points in place of one, which by itself changed their energies by up to 0.01 eV. HSE06 wasn't run in that cell, and its energies at those charges are given the same changes. Any other charge takes the change of the nearest one that was repeated.", "The defect is neutral at every Fermi level, with no level found in the gap. No positive state was found to be stable in the gap. No negative state was found to be stable in the gap.", "Counting from the valence-band top, the study from r²SCAN+rVV10's energies, in the same gap, has no level in the gap.", "The defect's own relaxation in HSE06 gained 0.02 eV at +2 and 0.00 eV at 0."], "on DD-RSH-CAM": ["Our DFT code then relaxed the perfect cell and two of the defect's structures in DD-RSH-CAM, on the same lattice but without dispersion forces. The perfect cell's atoms hardly moved. The valence-band top is the perfect cell's highest level, moved by DD-RSH-CAM's step from its k-point to the true top, and the gap of 0.5 eV is DD-RSH-CAM's by our DFT code. DD-RSH-CAM's share of exact exchange falls from 100% at short range to 6% at long range, which is the inverse of the crystal's electronic permittivity, and is half way between at 0.4 Å.", "At each structure's end our DFT code searched for a lower electronic state, with the net spin free. The atoms were held in that search, so it can miss a state that is lower only once they have moved. For the states that count it found none more than 0.03 eV lower.", "With r²SCAN+rVV10, VASP also relaxed the states that are stable or nearly so in a larger supercell, of 128 atoms whose images lie 17.4 Å apart, and corrected them likewise. That changed their energies by +0.04 eV at 0. In that cell they and the perfect crystal were last relaxed with four k-points in place of one, which by itself changed their energies by up to 0.01 eV. DD-RSH-CAM wasn't run in that cell, and its energies at those charges are given the same changes. Any other charge takes the change of the nearest one that was repeated.", "The defect is neutral at every Fermi level, with no level found in the gap. No positive state was found to be stable in the gap. No negative state was found to be stable in the gap.", "Counting from the valence-band top, the study from r²SCAN+rVV10's energies, in HSE06's gap of 0.7 eV, has no level in the gap.", "The defect's own relaxation in DD-RSH-CAM gained 0.01 eV at +2 and 0.00 eV at 0."]}, "run_times": ["HSE06 single point, with a search for lower states, in our DFT code (54 atoms): 208 s on 8 vCPUs (AMD EPYC).", "HSE06 relaxation, with a search for lower states, in our DFT code, 3 runs (54 atoms): 107 to 624 s each on 8 vCPUs (AMD EPYC, Intel Xeon).", "HSE06 band edges of the host in our DFT code (2 atoms): 6 s on 16 vCPUs (AMD EPYC).", "DD-RSH-CAM single point, with a search for lower states, in our DFT code (54 atoms): 393 s on 8 vCPUs (AMD EPYC).", "DD-RSH-CAM relaxation, with a search for lower states, in our DFT code, 3 runs (54 atoms): 129 to 649 s each on 8 vCPUs (AMD EPYC, Intel Xeon).", "DD-RSH-CAM band edges of the host in our DFT code (2 atoms): 6 s on 16 vCPUs (AMD EPYC).", "HSE06 single point of a reference in our DFT code, 2 runs (3 to 32 atoms): 17 to 44 s each on 8 vCPUs (AMD EPYC).", "r²SCAN+rVV10 single point, with a search for lower states, in our DFT code, 2 runs (54 atoms): 60 to 200 s each on 8 vCPUs (AMD EPYC, Intel Xeon).", "r²SCAN+rVV10 single point of a reference in our DFT code, 2 runs (3 to 32 atoms): 3 to 9 s each on 8 vCPUs (AMD EPYC, Intel Xeon)."]}